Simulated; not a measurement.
{"formula": "Bi2CdO6", "space_group": "P321", "property": "spin–orbit splittings at the band edges", "method": {"name": "r²SCAN with spin–orbit coupling", "program": "dft", "known_error": "In our tests on 11 semiconductors with no atom heavier than tellurium, r²SCAN's split-off energies were typically 5% under the measured ones (in Carrier and Wei, arXiv:cond-mat/0403409), while its gaps are usually too narrow, and its spin splittings have had only one test against measurement (Sakano et al., arXiv:1205.3005)."}, "notes": ["The bands, and so the gap, were made self-consistent with spin–orbit coupling, with no atom moved.", "Coordinates of k are in the reciprocal axes of the conventional cell.", "The remaining notes are on the crystal's structure and ground state.", "The gap of an oxide of Zn, Cd, In or tetravalent Sn in r²SCAN is often half the real one."], "values": {"r²SCAN_gap_without_the_coupling_eV": 0.17, "r²SCAN_gap_with_the_coupling_eV": 0.19, "valence_top_at": "near k = (0, 0, 0.12)", "conduction_bottom_at": "Γ", "valence_spin_splitting_meV": 18, "conduction_spin_splitting_meV": 0, "conduction_spin_splitting_coefficient_α_eV_Å": "under 0.05"}, "structure": {"cell": {"a": 9.336, "c": 4.971}, "sites": [["Bi", "1a", 0, 0, 0], ["Bi", "2d", "1/3", "2/3", 0.4946], ["Bi", "3f", 0.3017, 0, 0.5], ["Cd", "3e", 0.6307, 0, 0], ["O", "6g", 0.0978, 0.8841, 0.2384], ["O", "6g", 0.1177, 0.5258, 0.2689], ["O", "6g", 0.2196, 0.4451, 0.7244]], "relaxed_in": "r²SCAN", "starting_structure": "a calculated one from the Materials Cloud three-dimensional crystals database, as copied in the data set Massive Atomic Diversity"}, "ground_state": {"method": "r²SCAN", "program": "dft", "energy_above_hull_meV_per_atom": 37, "magnetic_order": "none"}, "notes_on_the_results": {"notes": ["Without the coupling, neither edge is a threefold level that lies clear of the other bands, so no split-off energy is given.", "Spins at the valence edge: the band's two branches lie 18 meV apart. The edge lies 0.158 Å⁻¹ from Γ, where time reversal makes them meet, and 40 meV higher than the band there. That is more than the splitting, so the edge has been moved by something else, and no linear coefficient describes it. Close to Γ the band's branches part by 2αk, with α of 0.41 eV Å along [0 0 1] and next to nothing across it, which doesn't count as the edge's.", "Spins at the conduction edge: the band's two branches lie within 1 meV of each other. Near Γ they have no splitting that is linear in k, or one with a coefficient under 0.05 eV Å. The fit gives about 0.021, which is too small to be resolved here."]}, "run_times": {"this_property": ["r²SCAN+SOC single point with band energies (27 atoms, 45 k-points, with a search for the band edges over many further k-points): 81 s on 16 vCPUs (AMD EPYC)."]}}